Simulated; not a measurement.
{"formula": "NiIr2Cu", "space_group": "P4mm", "property": "electric field gradients and quadrupole couplings", "method": {"name": "r²SCAN", "program": "our DFT code", "known_error": "These runs use our DFT code's usual PAW data, as the ground state did."}, "notes": ["The gradients are for atoms at rest. Vzz is the tensor's principal value of largest size. A coupling is the size of eQVzz/h, for the isotope's tabulated quadrupole moment Q (Stone, IAEA, INDC(NDS)-0833, 2021). A site's number counts its element's sites in the structure's order.", "Spin–orbit coupling is left out, which can move the gradients at and beside Ir. In our tests it moved some heavy elements' by next to nothing, and Bi's in Bi₂Se₃ by over half.", "The gradients are those of the magnetic state, whose order, uneven filling of the orbitals or slight distortion can give a site a gradient or an asymmetry that the structure's symmetry forbids. Where it makes a site's atoms differ, the largest is given. An NQR line leaves out the hyperfine field of that order, which would split it."], "caution": "Some of these results are doubtful; see the notes after them.", "structure": {"cell": {"a": 2.7, "c": 6.968}, "sites": [["Ni", "1a", 0, 0, 0], ["Ir", "1a", 0, 0, 0.488], ["Ir", "1b", 0.5, 0.5, 0.7534], ["Cu", "1b", 0.5, 0.5, 0.2271]], "relaxed_in": "r²SCAN", "starting_structure": "a calculated one from the Alexandria database"}, "values": {"sites": {"Ni": {"Vzz_1e21_V_per_m2": 0.43, "asymmetry": 0.0, "isotope": "61Ni", "quadrupole_coupling_size_MHz": 1.68, "highest_NQR_line_MHz": 0.838}, "Ir1": {"Vzz_1e21_V_per_m2": 3.95, "asymmetry": 0.0, "Vzz_axis": "along c", "isotope": "191Ir", "quadrupole_coupling_size_MHz": 77.9, "highest_NQR_line_MHz": 38.9}, "Ir2": {"Vzz_1e21_V_per_m2": -1.59, "asymmetry": 0.0, "Vzz_axis": "along c", "isotope": "191Ir", "quadrupole_coupling_size_MHz": 31.5, "highest_NQR_line_MHz": 15.7}, "Cu": {"Vzz_1e21_V_per_m2": 0.8, "asymmetry": 0.0, "isotope": "63Cu", "quadrupole_coupling_size_MHz": 4.27, "highest_NQR_line_MHz": 2.14}}}, "ground_state": {"method": "r²SCAN", "program": "our DFT code", "energy_above_hull_meV_per_atom": 74, "magnetic_order": "ferromagnetic", "kind_of_order_is_decided_in_this_method": false}, "notes_on_the_results": {"notes": ["By Löwdin's projections in our DFT code, Ir1's d orbitals hold 7.96 electrons, and dxy + dx²−y² − (dxz + dyz)/2 − dz² is −0.08, with z along the axis of Vzz; Ir2's d orbitals hold 7.89 electrons, and dxy + dx²−y² − (dxz + dyz)/2 − dz² is −0.07, with z along the axis of Vzz. These counts move charge from anions to cations, so they compare only between sites with like neighbours, and to about 0.03 electron. A positive imbalance makes Vzz more positive, but uneven p orbitals, which aren't counted, often outweigh it.", "The gradient at Ir1 and Ir2 is less sure than the known error says.", "The gradient at Ni is less sure than the known error says. In our repeats of gradients over 0.3 × 10²¹ V/m² that passed our other checks, our DFT code's and VASP's sizes differed by over a quarter at 17 of 48 sites of Ni, against 4% of the sites of most other elements.", "At Ni and Cu, a coarser mesh of k-points may change the gradient by up to a quarter, or by 0.04 × 10²¹ V/m² where it is small.", "The remaining notes are on the crystal's structure and ground state.", "The magnetic order is undecided, since the lowest states are too close to rank with confidence. DFT often gives a metal weak moments that the real one lacks, so this one's may not be real."]}, "run_times": {"this_property": ["Our DFT code, r²SCAN single point with electric field gradients (4 atoms, 19,404 k-points, spin-polarised): 3.0 min on 16 vCPUs (Intel Xeon).", "Our DFT code, r²SCAN single point with electric field gradients on a coarser k-mesh as a check (4 atoms, 7,744 k-points, spin-polarised): 3.7 min on 4 vCPUs (Intel Xeon).", "Our DFT code, r²SCAN single point (4 atoms, 4,056 k-points, spin-polarised): 3.0 min on 4 vCPUs (Intel Xeon).", "Together these used 76 vCPU-minutes."]}}